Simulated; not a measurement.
{"material": "GaN with Sc on 25% of the cation sites, as a (0001) film at -3% biaxial strain", "wanted": "its permittivity, stiffness and piezoelectric constants", "series": ["GaN with n Sc on cation sites, in a cell of 48 formula units, as a film at -3% strain: the number n changes", "GaN with 12 Sc on cation sites, in a cell of 48 formula units, as a film: the strain changes"], "method": "Plane-wave PAW DFT in our DFT code, at 0 K, in a neutral periodic cell of 48 formula units, Ga36Sc12N48, with a smooth cutoff centred at 570 eV (510 in HSE06). Structures were searched with the learned potential PET-MAD, and relaxed on the forces of r²SCAN+rVV10. The cations are in one fixed quasi-random arrangement. The film is a bulk cell with no surfaces, whose plane is held at this strain from the same composition's stress-free wurtzite phase (positive is tensile). Its height is free. Values in r²SCAN, PBEsol and LDA are each relaxed again in that functional, on its own lattice. Gaps are between the last filled and the first empty level on four k-points that include Γ, after a search for lower electronic states, and HSE06's are on the r²SCAN+rVV10 structures. Optical permittivities and Born charges are by perturbation theory, on k-points that our DFT code refines. The ions' harmonic response, the stiffness and the Berry phases are by finite differences on a shifted 2×2×2 k-mesh.", "definitions": "Permittivities are relative and at fixed strain, stiffnesses are at fixed field, and piezoelectric constants are the proper ones. All are those of one domain, with no part from moving walls, hopping defects or a change of phase. Axis 3 is c, from a cation to the anion that it bonds along c, and the tensors are averaged about it. d33f = e33/C33 and e31f = e31 − e33·C13/C33 are a clamped film's, kt² = e33²/(e33² + ε₀·ε33·C33), and the sound speed is the longitudinal one at open circuit. Stiffnesses are the slopes of the stress in the strained state, and C13 is that of σ3. The effective polar frequency is that at which one vibration with all the Born charges' strength would give the ions' part of the permittivity. The shifts are means along axis 3, for a field or a strain along it, and linearity is tested only there. Coordinations are Hoppe's effective ones.", "known_errors": ["Mean errors of r²SCAN+rVV10 against measurements at room temperature, with marks that were set beforehand: undoped wurtzites' stiffness, 5% on 15 values (mark 10%); undoped wurtzites' piezoelectric constants, 17% on 6 values (mark 20%); undoped wurtzites' static permittivity, 8% on 5 values (mark 15%); d33 in wurtzite alloys other than AlScN, 57% on 4 values (mark 30%), which misses; their gain in d33, 37% on 6 changes with doping (mark 50%); wurtzites' optical permittivity, 12% on 11 values (mark 10%) and 37% on 5 changes with doping (mark 50%), which misses.", "For GaN alone, the sizes were off by these amounts: static permittivity +0 to +1% (2 values); stiffness −2 to +5% (5 values); optical permittivity +1% (1 value).", "Most alloys' measured values are films' or resonators', and laboratories differ by up to about half, so that error may not all be the method's. Strained films, GaN's piezoelectric constants and hosts other than AlN, GaN and ZnO weren't checked against measurements.", "Against denser k-meshes, in three alloys, the semilocal permittivities, stiffnesses and e33 moved by 0.2% at most, and the shears' e by under 2%.", "In 8 polar cells VASP, along our DFT code's patterns of shifts, differed on average by 12.6% in the ions' part of ε33, 1.2% in e33 and 0.3% in C33.", "In 12 nitride alloys, the standard deviation between two or three quasi-random arrangements was 0 to 8% in e33, 1 to 12% in d33f and 0 to 5% in ε33."], "phases": {"wurtzite": {"static_permittivity_33": {"r²SCAN+rVV10": 11.34, "r²SCAN": 11.44, "PBEsol": 11.97, "LDA": 11.6}, "static_permittivity_11": {"r²SCAN+rVV10": 9.91, "r²SCAN": 9.95, "PBEsol": 10.5, "LDA": 10.22}, "optical_permittivity_33": {"r²SCAN+rVV10": 5.84, "r²SCAN": 5.82, "PBEsol": 6.33, "LDA": 6.23}, "optical_permittivity_11": {"r²SCAN+rVV10": 5.57, "r²SCAN": 5.55, "PBEsol": 6.04, "LDA": 5.95}, "e33_C_per_m2": {"r²SCAN+rVV10": 0.72, "r²SCAN": 0.66, "PBEsol": 0.67, "LDA": 0.75}, "e31_C_per_m2": {"r²SCAN+rVV10": -0.68, "r²SCAN": -0.66, "PBEsol": -0.66, "LDA": -0.69}, "e15_C_per_m2": {"r²SCAN+rVV10": -0.47, "r²SCAN": -0.44, "PBEsol": -0.45, "LDA": -0.48}, "d33f_pm_per_V": {"r²SCAN+rVV10": 2.12, "r²SCAN": 1.93, "PBEsol": 2.06, "LDA": 2.17}, "e31f_C_per_m2": {"r²SCAN+rVV10": -0.96, "r²SCAN": -0.91, "PBEsol": -0.93, "LDA": -0.99}, "thickness_coupling_kt2_percent": {"r²SCAN+rVV10": 1.5, "r²SCAN": 1.2, "PBEsol": 1.3, "LDA": 1.5}, "C33_GPa": {"r²SCAN+rVV10": 342, "r²SCAN": 339, "PBEsol": 325, "LDA": 345}, "C11_GPa": {"r²SCAN+rVV10": 333, "r²SCAN": 331, "PBEsol": 315, "LDA": 331}, "C12_GPa": {"r²SCAN+rVV10": 170, "r²SCAN": 166, "PBEsol": 162, "LDA": 174}, "C13_GPa": {"r²SCAN+rVV10": 133, "r²SCAN": 129, "PBEsol": 128, "LDA": 139}, "C44_GPa": {"r²SCAN+rVV10": 66, "r²SCAN": 67, "PBEsol": 62, "LDA": 64}, "sound_speed_along_c_km_per_s": {"r²SCAN+rVV10": 7.9, "r²SCAN": 7.89, "PBEsol": 7.71, "LDA": 7.84}, "gap_eV": {"r²SCAN+rVV10": 3.04, "r²SCAN": 3.04, "PBEsol": 2.57, "LDA": 2.77, "HSE06": 3.9}, "lattice_constants_A": {"r²SCAN+rVV10": [3.169, 5.326], "r²SCAN": [3.175, 5.337], "PBEsol": [3.17, 5.333], "LDA": [3.142, 5.286]}, "what_explains_them_in_r²SCAN+rVV10": {"c_over_a": 1.681, "mean_u": 0.3721, "least_and_most_buckling_of_a_column_A": [0.56, 0.73], "volume_per_cation_site_A3": 23.16, "density_g_per_cm3": 5.559, "by_element": {"Ga": {"coordination": 4.0, "bond_A": 1.931, "bader_charge_e": 1.66, "born_charge_11_33_e": [2.64, 2.78], "shift_against_N_pm_per_MV_per_cm": 0.23, "shift_against_N_pm_per_percent_of_strain": 0.56}, "Sc": {"coordination": 4.0, "bond_A": 2.049, "bader_charge_e": 1.88, "born_charge_11_33_e": [3.08, 3.18], "shift_against_N_pm_per_MV_per_cm": 0.28, "shift_against_N_pm_per_percent_of_strain": 1.84}, "N": {"coordination": 3.9, "bond_A": 1.954, "bader_charge_e": -1.71, "born_charge_11_33_e": [-2.75, -2.88]}}, "mean_stress_in_the_plane_GPa": -11.1, "effective_polar_frequency_11_33_per_cm": [573, 533], "ions'_part_of_the_permittivity_33": {"linear": 5.51, "between fields of ±1 MV/cm": 5.51}, "with_the_ions_clamped": {"e33_C_per_m2": -1.04, "C33_GPa": 427}, "ions'_part_of_e33_C_per_m2": {"linear": 1.77, "between strains of ±0.5%": 1.77}}}}, "changes": {"from": "GaN with Sc on 25% of the cation sites, as a (0001) film at 0% biaxial strain", "the wurtzite phase's static permittivity along c": {"r²SCAN+rVV10": -1.16, "r²SCAN": -1.13, "PBEsol": -1.24, "LDA": -1.22, "methods_agree_on_the_sign": "yes"}, "the wurtzite phase's e33, in C/m²": {"r²SCAN+rVV10": -0.8, "r²SCAN": -0.77, "PBEsol": -0.81, "LDA": -0.83, "methods_agree_on_the_sign": "yes"}, "the wurtzite phase's d33 with its plane clamped, in pm/V": {"r²SCAN+rVV10": -3.52, "r²SCAN": -3.38, "PBEsol": -3.71, "LDA": -3.71, "methods_agree_on_the_sign": "yes"}, "the wurtzite phase's thickness coupling kt², in %": {"r²SCAN+rVV10": -5.7, "r²SCAN": -5.2, "PBEsol": -5.5, "LDA": -6.1, "methods_agree_on_the_sign": "yes"}, "the wurtzite phase's C33, in GPa": {"r²SCAN+rVV10": 73, "r²SCAN": 69, "PBEsol": 69, "LDA": 76, "methods_agree_on_the_sign": "yes"}}, "r²SCAN+rVV10_structure_of_the_wurtzite_phase": {"cell_A": [[9.507, 0.0, 0.0], [0.0, 10.978, 0.0], [0.0, 0.0, 10.653]], "fractional_positions": {"Ga": "0.9996 0.0028 0.9978; 0.1630 0.2514 0.0018; 0.9989 0.1646 0.2491; 0.1632 0.4144 0.2471; 0.9953 0.0013 0.5004; 0.1576 0.2525 0.4985; 0.9967 0.1680 0.7499; 0.1615 0.4157 0.7522; 0.9984 0.4982 0.9968; 0.0002 0.6683 0.2521; 0.1605 0.9192 0.2550; 0.9964 0.4990 0.5026; 0.1590 0.7512 0.5010; 0.9940 0.6650 0.7462; 0.1602 0.9177 0.7466; 0.3303 0.1717 0.2572; 0.5031 0.4133 0.2530; 0.5057 0.2496 0.4969; 0.3319 0.4978 0.0043; 0.5014 0.7491 0.9963; 0.5039 0.9199 0.2544; 0.5064 0.7499 0.5041; 0.5039 0.9152 0.7464; 0.8346 0.2487 0.9969; 0.6695 0.1631 0.2565; 0.6721 0.9980 0.5007; 0.8340 0.2494 0.5033; 0.6715 0.1644 0.7454; 0.8366 0.4164 0.7503; 0.6682 0.5028 0.9979; 0.8359 0.7489 0.9962; 0.8375 0.9183 0.2512; 0.6729 0.5011 0.5044; 0.8338 0.7503 0.5016; 0.6733 0.6697 0.7504; 0.8376 0.9162 0.7470", "Sc": "0.1555 0.7492 0.0001; 0.3306 0.9990 0.0068; 0.5040 0.2542 0.0074; 0.3333 0.9979 0.4908; 0.3295 0.1642 0.7458; 0.5054 0.4160 0.7485; 0.3334 0.6694 0.2491; 0.3298 0.4965 0.4956; 0.3312 0.6694 0.7488; 0.6728 0.9965 0.9983; 0.8361 0.4134 0.2496; 0.6694 0.6712 0.2479", "N": "0.0003 0.0020 0.1832; 0.1633 0.2487 0.1861; 0.9964 0.1652 0.4337; 0.1517 0.4137 0.4287; 0.9981 0.0045 0.6836; 0.1542 0.2544 0.6812; 0.0000 0.1681 0.9345; 0.1653 0.4162 0.9371; 0.0075 0.5064 0.1793; 0.1590 0.7569 0.1931; 0.9965 0.6637 0.4366; 0.1521 0.9138 0.4357; 0.9999 0.4999 0.6863; 0.1528 0.7539 0.6839; 0.9884 0.6575 0.9270; 0.1592 0.9211 0.9284; 0.3320 0.0027 0.2071; 0.5022 0.2458 0.2021; 0.3301 0.1798 0.4400; 0.5131 0.4153 0.4363; 0.3325 0.9879 0.6851; 0.5084 0.2428 0.6785; 0.3286 0.1722 0.9402; 0.5002 0.4261 0.9408; 0.3339 0.4891 0.1894; 0.5008 0.7620 0.1775; 0.3330 0.6767 0.4456; 0.5138 0.9114 0.4356; 0.3251 0.4946 0.6873; 0.5114 0.7513 0.6853; 0.3352 0.6631 0.9456; 0.4994 0.9110 0.9280; 0.6693 0.0000 0.1944; 0.8325 0.2398 0.1803; 0.6710 0.1638 0.4394; 0.8334 0.4145 0.4447; 0.6709 0.9984 0.6854; 0.8340 0.2511 0.6865; 0.6731 0.1689 0.9270; 0.8327 0.4148 0.9363; 0.6616 0.4975 0.1798; 0.8442 0.7562 0.1796; 0.6694 0.6651 0.4429; 0.8350 0.9148 0.4356; 0.6791 0.5065 0.6864; 0.8346 0.7527 0.6841; 0.6691 0.6683 0.9359; 0.8453 0.9112 0.9291"}}, "run_times": ["one phase's search with PET-MAD, and its r²SCAN+rVV10 relaxations in our DFT code, 2 runs (96 atoms): 131 to 198 s each on 4 vCPUs (AMD EPYC).", "one phase's r²SCAN+rVV10 relaxations in our DFT code as a clamped film, with starts and steps from PET-MAD (96 atoms): 146 s on 8 vCPUs (AMD EPYC).", "r²SCAN+rVV10 relaxations and responses to fields and strains, for 1 phase, in our DFT code (96 atoms): 114 s on one H200.", "the phases relaxed again in r²SCAN, in our DFT code, with steps from PET-MAD (96 atoms): 108 s on 8 vCPUs (AMD EPYC).", "r²SCAN relaxations and responses to fields and strains, for 1 phase, in our DFT code (96 atoms): 74 s on one H200.", "the phases relaxed again in PBEsol, in our DFT code, with steps from PET-MAD (96 atoms): 71 s on 8 vCPUs (AMD EPYC).", "PBEsol relaxations and responses to fields and strains, for 1 phase, in our DFT code (96 atoms): 68 s on one H200.", "the phases relaxed again in LDA, in our DFT code, with steps from PET-MAD (96 atoms): 80 s on 8 vCPUs (AMD EPYC).", "LDA relaxations and responses to fields and strains, for 1 phase, in our DFT code (96 atoms): 61 s on one H200.", "HSE06 single points in our DFT code, with a search for lower electronic states (96 atoms): 12 s on one H200."]}